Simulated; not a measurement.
{"formula": "TaNi2TeSe2", "space_group": "P2_1/m", "property": "electric field gradients and quadrupole couplings", "method": {"name": "r²SCAN+rVV10", "program": "our DFT code", "known_error": "In our tests on 74 crystals, 83 quadrupole couplings of various elements lay typically 10% from the measured ones, and within 25% four times in five, though small ones can be far off."}, "notes": ["The gradients are for atoms at rest. Vzz is the tensor's principal value of largest size. A coupling is the size of eQVzz/h, for the isotope's tabulated quadrupole moment Q (Stone, IAEA, INDC(NDS)-0833, 2021). A site's number counts its element's sites in the structure's order.", "Spin–orbit coupling is left out, which can move the gradients at and beside Ta and Te. In our tests it moved some heavy elements' by next to nothing, and Bi's in Bi₂Se₃ by over half."], "caution": "Some of these results are doubtful; see the notes after them.", "values": {"sites": {"Ni1": {"Vzz_1e21_V_per_m2": 2.71, "asymmetry": 0.13, "Vzz_axis": "at 63° to its shortest bond (to Se)", "isotope": "61Ni", "quadrupole_coupling_size_MHz": 10.6, "highest_NQR_line_MHz": 5.32}, "Ni2": {"Vzz_1e21_V_per_m2": -4.48, "asymmetry": 0.71, "Vzz_axis": "towards a neighbouring Se", "isotope": "61Ni", "quadrupole_coupling_size_MHz": 17.6, "highest_NQR_line_MHz": 9.48}, "Ta": {"Vzz_1e21_V_per_m2": -14.6, "asymmetry": 0.32, "isotope": "181Ta", "quadrupole_coupling_size_MHz": 1117, "highest_NQR_line_MHz": 237}, "Te": {"Vzz_1e21_V_per_m2": -23.6, "asymmetry": 0.17}, "Se1": {"Vzz_1e21_V_per_m2": -16.3, "asymmetry": 0.28}, "Se2": {"Vzz_1e21_V_per_m2": 11.3, "asymmetry": 0.1}}}, "structure": {"cell": {"a": 7.416, "b": 3.662, "c": 9.755, "beta": 107.68}, "sites": [["Ni", "2e", 0.041, 0.25, 0.4305], ["Ni", "2e", 0.5877, 0.25, 0.0888], ["Ta", "2e", 0.2138, 0.25, 0.7086], ["Te", "2e", 0.7176, 0.25, 0.5041], ["Se", "2e", 0.5605, 0.25, 0.839], ["Se", "2e", 0.9287, 0.25, 0.17]], "relaxed_in": "r²SCAN+rVV10", "starting_structure": "a calculated one from the Open Quantum Materials Database"}, "ground_state": {"method": "r²SCAN+rVV10", "program": "our DFT code", "energy_above_hull_meV_per_atom": 20, "magnetic_order": "none"}, "notes_on_the_results": {"notes": ["By Löwdin's projections, Ni1's d orbitals hold 8.91 electrons, and dxy + dx²−y² − (dxz + dyz)/2 − dz² is +0.05, with z along the axis of Vzz; Ni2's d orbitals hold 8.87 electrons, and dxy + dx²−y² − (dxz + dyz)/2 − dz² is −0.14, with z along the axis of Vzz. These counts move charge from anions to cations, so they compare only between sites with like neighbours, and to about 0.03 electron. A positive imbalance makes Vzz more positive, but uneven p orbitals, which aren't counted, often outweigh it.", "The gradient at Ni1 and Ni2 is less sure than the known error says. In our repeats of gradients over 0.3 × 10²¹ V/m² that passed our other checks, our DFT code's and VASP's sizes differed by over a quarter at 17 of 48 sites of Ni and 12 of 44 of Ir, against 4% of all others.", "At Ta, Te, Se1 and Se2, a coarser mesh of k-points may change the gradient by up to a quarter, or by 0.04 × 10²¹ V/m² where it is small."]}, "run_times": {"this_property": ["Our DFT code, r²SCAN+rVV10 single point with electric field gradients, 2 runs (12 atoms): 19 s (336 k-points) and 43 s (770 k-points) on 16 vCPUs (AMD EPYC).", "Our DFT code, r²SCAN+rVV10 single point (12 atoms, 336 k-points): 31 s on 16 vCPUs (AMD EPYC).", "Together these used 25 vCPU-minutes."]}}